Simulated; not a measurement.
{"formula": "ZnAs2", "space_group": "P2_1/c", "property": "relaxed structure and ground state", "method": {"name": "rVV10", "program": "VASP 6.6.1", "in_general": "The crystal is relaxed with density functional theory in VASP, a plane-wave PAW code, using rVV10, a nonlocal van der Waals functional, with spin. DFT starts from a learned potential's guess (PET-MAD or PET-OMat) where that lies near the starting structure, and from the starting structure too where the guess goes far. A few collinear magnetic orders are tried wherever a moment survives, and the relaxation keeps the starting symmetry unless such an order lowers it. All this is at 0 K, for perfectly ordered crystals, without zero-point energy, spin–orbit coupling or a Hubbard U. VASP gives the energies, forces and stresses, and our own optimiser moves the atoms and the cell, with the stress corrected for the finite cutoff."}, "values": {"volume_Å3_per_atom": 24.58, "density_g_per_cm3": 4.85, "formation_energy_eV_per_atom": -0.125, "band_gap_eV": 0.06, "least_direct_gap_eV": 0.06, "magnetic_order": "none"}, "structure": {"cell": {"a": 9.458, "b": 7.814, "c": 8.176, "beta": 102.5}, "sites": [["Zn", "4e", 0.0798, 0.2493, 0.394], ["Zn", "4e", 0.3894, 0.601, 0.2235], ["As", "4e", 0.0674, 0.7449, 0.8926], ["As", "4e", 0.2387, 0.5103, 0.432], ["As", "4e", 0.2439, 0.5063, 0.9379], ["As", "4e", 0.386, 0.5747, 0.7199]], "relaxed_in": "rVV10", "starting_structure": "a measured one from the Crystallography Open Database", "before_relaxation": {"space_group": "P2_1/c", "cell": {"a": 9.287, "b": 7.691, "c": 8.01, "beta": 102.28}, "sites": [["Zn", "4e", 0.0809, 0.2479, 0.3957], ["Zn", "4e", 0.3925, 0.5963, 0.2207], ["As", "4e", 0.0691, 0.7468, 0.8919], ["As", "4e", 0.2401, 0.513, 0.4345], ["As", "4e", 0.2414, 0.5082, 0.9368], ["As", "4e", 0.3803, 0.5776, 0.7226]]}}, "measured": ["Measured at an unlisted temperature: a = 9.287 Å, b = 7.691 Å, c = 8.010 Å and β = 102.28° (Fleet, Acta Crystallographica B 30, 122, 1974; COD 2106677). The relaxed volume is 5.5% larger. In the measured cell, the relaxed fractional coordinates put every atom within 0.07 Å of its measured place."], "notes_on_the_results": {"notes": ["Relaxed ZnAs₂: space group P2_1/c, 24 atoms in the primitive cell, 24.58 Å³ per atom, 4.85 g/cm³", "Neighbours: Zn1 has 4 As (1 at 2.45, 1 at 2.46 and 2 at 2.51 Å) [ZnAs₄ tetrahedron]. Zn2 has 4 As (1 at 2.49, 1 at 2.53 and 2 at 2.55 Å) [ZnAs₄ tetrahedron, angles 105 to 124°]. As1 has 2 Zn at 2.45 and 2.46 Å and 2 As at 2.48 Å. As2 has 2 As at 2.48 and 2.51 Å and 2 Zn at 2.51 and 2.55 Å. As3 has 2 As at 2.48 and 2.51 Å and 2 Zn at 2.51 and 2.55 Å. As4 has 2 Zn at 2.49 and 2.53 Å and 2 As at 2.51 Å.", "Formation energy: −0.125 eV per atom, from hcp Zn (space group P6_3/mmc) and grey As (space group R-3m).", "Magnetism: no moments. No lower state came from starting with parallel spins.", "Band gap (rVV10): 0.06 eV, direct, at Γ."]}, "run_times": {"this_calculation": ["The learned potential PET-MAD, first guess at the structure, which DFT may not use (24 atoms): 23 s on 4 vCPUs (AMD EPYC).", "VASP, rVV10 single point, 4 runs (24 atoms): from 97 s (12 k-points, spin-polarised, light settings) to 8.4 min (90 k-points) on 32 vCPUs, summing to 20 min.", "The learned potential PET-OMat, finite-difference Hessian to precondition DFT's relaxation (24 atoms): 10 s on 4 vCPUs (AMD EPYC).", "VASP, rVV10 relaxation (24 atoms, 36 k-points, 3 steps): 6.8 min on 32 vCPUs (Intel Xeon).", "VASP, rVV10 single point with band energies (24 atoms, 80 k-points, bands at 124 k-points): 22 min on 32 vCPUs (AMD EPYC).", "Together these used 26 vCPU-hours."]}}